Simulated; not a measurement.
{"property": "adsorption energy", "adsorbate": "CF2", "adsorbate_name": "difluorocarbene", "adsorbate_formula": "CF2", "surface": "bare α-MoO₃(010)", "series": ["Adsorption of CF2 on bare oxides, changing the oxide"], "definition": "The energy of the slab with one adsorbate, less those of the relaxed clean slab and the free adsorbate, so that a negative one means binding. It has no zero-point, thermal or spin–orbit term.", "method": "Plane-wave PAW DFT, with a dipole correction and Gaussian smearing of 0.01 eV, extrapolated to none. r²SCAN+rVV10 relaxed the slabs at a cutoff of 570 eV with a shifted 2×2 mesh. rev-vdW-DF2, RPBE-D3, HSE06-D3 and ωB97M-V are self-consistent single points on those structures, at 510 eV (570 for ωB97M-V). D3 is the dftd3 library's, with zero damping for RPBE and Becke–Johnson damping for HSE06. The free adsorbate is in a box, at Γ. The DFT code's cutoffs are the middle of a smooth edge, and its single points have its search for lower electronic states. The slab's runs have no spin, and that with the adsorbate was tested for a magnetic state. This state may have a partly filled band, so it and the clean slab also had single points with a shifted 4×4 mesh. Those move its energy in r²SCAN+rVV10 only by 0.04 eV (2% of the first value), and the first mesh's values are kept.", "slab": "The slab was cut from the bulk crystal, with one double layer of octahedra, of which the lower Mo and two in three of their O are held. Its cell has 54 O and 18 Mo, and one adsorbate on one side, which is 0.77 per nm².", "search": "The learned potential PET-MAD with D3 proposed poses from 80 starts and 24 further moves. DFT took a few steps in 10 trials, and went on to relax 5. The search was for the whole molecule, and didn't look for its reactions, whose products may lie much lower. Starts were put in contact, so a barrier may lie between the gas and a structure here.", "known_errors": "Against 25 measured energies of small molecules on bare MgO, TiO₂ and ZnO, r²SCAN+rVV10 passed our check. It missed them by 0.12 eV on average (20% of their mean), always binding too strongly, and changes between like cases by 0.08 eV (23%). The other methods' errors in the energies were 9% in rev-vdW-DF2, 17% in RPBE-D3, 24% in HSE06-D3 and 19% in ωB97M-V. None of those adsorbates had F, so this case counts as unchecked. In 76 adsorptions of molecules on silicon and, less often, its oxide and nitride, mostly weak ones, the mean differences from our values corrected to CCSD(T) were 8% (0.05 eV) for r²SCAN+rVV10, 10% for rev-vdW-DF2, 12% for ωB97M-V, 15% for RPBE-D3 and 17% for HSE06-D3. In 70 random cases, two searches that were at least as thorough as this one differed by over 0.05 eV in five (by up to 1.2 eV, or about 50%), and in a sixth only one of them found a minimum with the molecule whole. So a lower structure is missed in a few per cent or more. In 25 cases, 1.3 to 2 times the area moved the energy by 0.02 eV on average (1%), and 0.19 at most. In 27 cases on nine crystalline faces, a slab half as thick again moved it by 0.01 eV on average (1%) and 0.08 at most, but on rutile TiO₂(110) the thickness moved it by up to 0.3 eV (12%).", "notes": ["The face's indices are those of the setting Pbnm. The slab is one sheet, which is too thin for a step that removes Mo."], "doubts": ["Some of these results are doubtful; see the notes after them."], "adsorption_energy_eV": {"r²SCAN+rVV10": -2.34, "rev-vdW-DF2": -2.17, "RPBE-D3": -1.64, "HSE06-D3": -2.08, "ωB97M-V": null}, "why_null": {"ωB97M-V": "This state may have a partly filled band, which a hybrid with full exchange at long range doesn't suit."}, "agreement": "The 4 functionals agree on the sign. They span 0.70 eV, or 30% of r²SCAN+rVV10's value.", "in_r²SCAN+rVV10": {"geometry": {"about": "A bond here is a distance within 0.4 Å of the sum of two covalent radii, or 0.3 Å with H.", "binding": "Its C is bonded to 2 O of the surface.", "bonds_to_the_surface": {"adsorbate C (which had bonds to 2 F) to surface O (which had bonds to 2 Mo)": {"ang": [1.37], "bond_index_ICOBI": [1.01]}, "adsorbate C (which had bonds to 2 F) to surface O (which had bonds to 1 Mo)": {"ang": [1.4], "bond_index_ICOBI": [0.91]}}, "height_of_its_lowest_C_over_the_outermost_O_ang": 0.08, "its_most_changed_bonds_free_and_adsorbed_ang": {"C–F": [[1.305, 1.336], [1.305, 1.336]]}, "angles_free_and_adsorbed_deg": {"at its bonded C": [[104.5], [108.4]]}, "largest_move_in_the_slab_but_for_H_ang": {"O": 0.69}, "shortest_distance_to_its_periodic_images_ang": 8.87}, "parts_of_the_energy_eV": {"straining_the_slab": 4.39, "straining_the_adsorbate": 0.09, "joining_the_two_in_those_shapes": -6.82}, "rVV10's_term_within_the_whole_eV": -0.2, "bader_charges_e": {"net_on_the_adsorbate's_atoms": 1.07, "at_its_closest_bonds_before_and_after": {"surface O (which had bonds to 2 Mo)": [-0.96, -1.21], "adsorbate C (which had bonds to 2 F)": [1.37, 2.39], "surface O (which had bonds to 1 Mo)": [-0.7, -0.99]}}, "dipole_of_the_free_adsorbate_debye": 0.68, "shift_of_the_vacuum_level_on_adsorption_eV": 0.05, "vibrations": {"about": "Harmonic and unscaled. The slab is fixed but for atoms bonded to the adsorbate (unless 6.5 or more times as heavy as their partner), so some modes are partly the slab's. The zero-point change is with all of it fixed. The adsorbed list has only modes with over 12% of their kinetic energy on the adsorbate. Modes against the surface are rough, and those under 100 cm⁻¹ aren't listed.", "free_per_cm": [1214, 1086, 669], "adsorbed_per_cm": [1164, 1162, 1048, 904, 776, 685, 617, 554, 444, 387, 235, 187, 143, 128], "change_of_zero_point_energy_on_adsorption_eV": 0.15}, "other_relaxed_structures": [{"binding": "Its C is bonded to 2 O of the surface. Within the slab 1 Mo–O bond opened.", "closest_bonds": ["adsorbate C (which had bonds to 2 F) to surface O (which had bonds to 2 Mo), 1.36 Å", "adsorbate C (which had bonds to 2 F) to surface O (which had bonds to 1 Mo), 1.40 Å"], "energy_from_the_same_zero_eV": -2.33}, {"binding": "Its C is bonded to 1 O of the surface. Within the slab 1 Mo–O bond opened.", "closest_bonds": ["adsorbate C (which had bonds to 2 F) to surface O (which had bonds to 2 Mo), 1.22 Å"], "energy_from_the_same_zero_eV": -1.76}, {"binding": "It has become CF2O (with O from the slab, with no bond to the surface). Within the slab 1 Mo–O bond opened.", "energy_from_the_same_zero_eV": -2.03}], "structure": {"about": "In Å, from the slab's nearest atom, with z along the outward normal.", "cell_ang": [[11.036, 0.0, 0.0], [0.0, 11.71, 0.0], [0.0, 0.0, 23.0]], "adsorbate": ["C 0.00 0.42 1.30", "F 1.09 0.02 1.96", "F -1.08 0.02 1.97"], "nearest_atoms_of_the_slab": ["O 0.00 0.00 0.00", "O 0.00 1.82 1.25", "Mo 0.00 2.13 -0.60", "O 0.00 -2.37 1.26", "Mo 0.00 -2.18 -0.38", "O 1.81 1.90 -1.04", "O 3.69 -1.89 1.21", "O -1.81 1.90 -1.04", "O -3.69 -1.89 1.21", "O 3.66 2.02 1.22", "O -3.65 2.02 1.22", "O 1.82 -1.95 -0.97", "O -1.82 -1.95 -0.97", "O 3.67 0.03 -0.67", "O -3.67 0.03 -0.67", "O 0.00 3.86 -0.44"]}}, "orbital_levels_from_the_vacuum_eV": {"about": "A thin slab's edges differ from a thick crystal's, and may be those of either face. An empty level within 1.2 eV of the vacuum is left out.", "r²SCAN+rVV10": {"clean_slab_over_the_whole_zone": {"highest_filled": -8.9, "lowest_empty": -6.58}, "free_adsorbate": {"highest_filled": -7.59, "lowest_empty": -3.33}, "clean_slab_on_the_mesh": {"highest_filled": -9.01, "lowest_empty": -6.4}, "with_the_adsorbate_on_the_mesh": {"highest_filled": -6.94, "lowest_empty": -6.6, "shares_of_those_on_the_adsorbate": [0.0, 0.01]}}, "HSE06": {"clean_slab_over_the_whole_zone": {"highest_filled": -9.62, "lowest_empty": -6.35}, "free_adsorbate": {"highest_filled": -8.5, "lowest_empty": -2.8}, "clean_slab_on_the_mesh": {"highest_filled": -9.74, "lowest_empty": -6.15}, "with_the_adsorbate_on_the_mesh": {"highest_filled": -7.08, "lowest_empty": -6.34, "shares_of_those_on_the_adsorbate": [0.0, 0.01]}}}, "notes_on_the_results": {"doubts": ["In ωB97M-V, the DFT code gave the warning excitonic_instability for the slab with the adsorbate.", "With the adsorbate the highest filled level lies on the slab, and in r²SCAN+rVV10 is 2.1 eV above that of the clean one, when both are counted from the vacuum on the slab's far side. That is close to the clean one's gap on the relaxations' mesh (2.6 eV), given that a transfer of charge also shifts the bands. So electrons have probably gone into the slab's conduction band, and the step to the lowest empty level is no true gap. The energy may then depend more than usual on the coverage and the functional, and a self-trapped state, which could be lower, wasn't searched for."]}, "runs_below": "They are those on the slab with its adsorbate, and any that ran out of memory. The references' had like inputs, and are left out with their warnings. The first steps were stopped after six on purpose, which the DFT code can call a failure.", "run_times": ["search for poses with the learned potential PET-MAD-S 1.6.0 and D3 (75 atoms): 577 s on 16 vCPUs (AMD EPYC).", "r²SCAN+rVV10 first steps from several poses in the DFT code, 3 runs (75 atoms): 194 to 1,481 s each on 8 vCPUs (AMD EPYC, Intel Xeon).", "r²SCAN+rVV10 relaxation, 6 runs (75 atoms): 71 to 740 s each on 8 vCPUs (AMD EPYC, Intel Xeon).", "r²SCAN+rVV10 forces at displaced structures, for vibrations, in the DFT code (75 atoms): 2,296 s on 8 vCPUs (Intel Xeon).", "r²SCAN+rVV10 single point, 6 runs (75 atoms): 364 to 3,351 s each on 8 vCPUs (AMD EPYC, Intel Xeon).", "rev-vdW-DF2 and RPBE single points (75 atoms): 38 s on 8 vCPUs (AMD EPYC).", "HSE06 single point (75 atoms): 1,094 s on 8 vCPUs (Intel Xeon).", "run in the DFT code that needed more memory: 2,653 s on 8 vCPUs (AMD EPYC).", "ωB97M-V single point (75 atoms): 2,263 s on 16 vCPUs (AMD EPYC)."]}